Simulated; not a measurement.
{"formula": "ScMo2B2", "space_group": "P4/mbm", "property": "electric field gradients and quadrupole couplings", "method": {"name": "r²SCAN", "program": "dft", "known_error": "In our tests on 74 crystals, 83 quadrupole couplings of various elements lay typically 10% from the measured ones, and within 25% four times in five, though small ones can be far off."}, "notes": ["The gradients are for atoms at rest. Vzz is the tensor's principal value of largest size. A coupling is the size of eQVzz/h, for the isotope's tabulated quadrupole moment Q (Stone, IAEA, INDC(NDS)-0833, 2021)."], "caution": "Some of these results are doubtful; see the notes after them.", "structure": {"cell": {"a": 6.103, "c": 3.191}, "sites": [["Sc", "2a", 0, 0, 0], ["Mo", "4h", 0.1719, 0.6719, 0.5], ["B", "4g", 0.3938, 0.8938, 0]], "relaxed_in": "r²SCAN", "starting_structure": "a calculated one from the Alexandria database"}, "values": {"sites": {"Sc": {"Vzz_1e21_V_per_m2": 1.82, "asymmetry": 0.0, "isotope": "45Sc", "quadrupole_coupling_size_MHz": 9.67, "highest_NQR_line_MHz": 2.07}, "Mo": {"Vzz_1e21_V_per_m2": 4.04, "asymmetry": 0.61, "isotope": "95Mo", "quadrupole_coupling_size_MHz": 2.15, "highest_NQR_line_MHz": 0.606}, "B": {"Vzz_1e21_V_per_m2": -0.09, "asymmetry": 0.89, "Vzz_axis": "at right angles to c", "isotope": "11B", "quadrupole_coupling_size_MHz": 0.085, "highest_NQR_line_MHz": 0.048}}}, "ground_state": {"method": "r²SCAN", "program": "dft", "energy_above_hull_meV_per_atom": 82, "magnetic_order": "none"}, "notes_on_the_results": {"notes": ["By Löwdin's projections, B's p orbital along the axis of Vzz holds 0.89 electrons, and the two across it 0.87 each on average. These counts move charge from anions to cations, so they compare only between sites with like neighbours, and to about 0.03 electron. In our tests an imbalance of under 0.2 electron followed the gradient poorly.", "At Sc and Mo, a coarser mesh of k-points may change the gradient by up to a quarter, or by 0.04 × 10²¹ V/m² where it is small.", "Where the asymmetry is near 1, Vzz's sign and axis say little."]}, "run_times": {"this_property": ["r²SCAN single point with electric field gradients (10 atoms, 3,328 k-points): 11 s on 16 vCPUs (AMD EPYC).", "r²SCAN single point with electric field gradients (10 atoms, 1,536 k-points): 11 s on 4 vCPUs (AMD EPYC).", "r²SCAN single point (10 atoms, 704 k-points): 8 s on 4 vCPUs (AMD EPYC).", "Together these used 4.2 vCPU-minutes."]}}